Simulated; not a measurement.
{"formula": "Sr3GeP4", "space_group": "Pnma", "property": "relaxed structure and formation energy", "method": {"name": "r²SCAN+rVV10", "program": "dft"}, "notes": ["A learned potential took the relaxation's first steps, and DFT finished it. No distortion of lower symmetry was looked for, except any that an order of spins or orbitals brings, so the crystal may be unstable against one.", "The hull is built from a list of measured and predicted phases of these elements, in the same method. Most of those were relaxed by a learned potential and then loosely by DFT, which in a few left the potential's cell as it was.", "A label such as Sr1 counts that element's sites, in the structure's order.", "Our list of phases has no other structure of this formula, so none was compared."], "caution": "Some of these results are doubtful; see the notes after them.", "structure": {"cell": {"a": 8.114, "b": 10.301, "c": 9.528}, "sites": [["Sr", "4c", 0.1626, 0.25, 0.0862], ["Sr", "8d", 0.0461, 0.5493, 0.3116], ["Ge", "4c", 0.2692, 0.25, 0.5469], ["P", "4c", 0.0408, 0.25, 0.4022], ["P", "4c", 0.1975, 0.25, 0.776], ["P", "8d", 0.1235, 0.5406, 0.9669]], "relaxed_in": "r²SCAN+rVV10", "before_relaxation": {"source": "a calculated one from the Alexandria database", "space_group": "Pnma", "cell": {"a": 8.203, "b": 10.35, "c": 9.62}, "sites": [["Sr", "4c", 0.1622, 0.25, 0.085], ["Sr", "8d", 0.048, 0.5497, 0.3106], ["Ge", "4c", 0.268, 0.25, 0.5457], ["P", "4c", 0.0406, 0.25, 0.4006], ["P", "4c", 0.1957, 0.25, 0.7755], ["P", "8d", 0.1225, 0.5398, 0.9658]]}}, "values": {"formation_energy_eV_per_atom": -0.972, "energy_above_hull_meV_per_atom": 75, "cohesive_energy_eV_per_atom": 3.98, "band_gap_eV": 0.92, "gap_is_direct": false, "least_direct_gap_eV": 0.96, "density_g_per_cm3": 3.83, "volume_Å3_per_atom": 24.88, "magnetic_order": "none", "dimensions_of_bonding": 3, "is_polar": false, "nearest_neighbours_Å": {"Ge–P": 2.26, "P–P": 2.26, "Sr–P": 2.95}, "neighbours": {"Sr1": "7 P at 2.97 to 3.22 Å", "Sr2": "7 P at 2.95 to 3.49 Å [1 more P at 4.03 Å]", "Ge": "4 P (1 at 2.26, 1 at 2.31 and 2 at 2.45 Å) [GeP₄, with angles of 96, 112, 113 and 124°]", "P1": "1 Ge at 2.31 Å and 6 Sr at 3.07 to 3.49 Å", "P2": "1 Ge at 2.26 Å and 5 Sr (2 at 2.95, 1 at 2.97 and 2 at 2.98 Å)", "P3": "1 P at 2.26 Å, 1 Ge at 2.45 Å (P–P–Ge 124°) and 5 Sr at 3.13 to 3.34 Å"}, "shortest_distances_of_other_pairs_Å": {"Sr–Ge": 3.43, "Sr–Sr": 3.81}, "lowest_mixture_of_other_formulas": [{"formula": "Sr3Ge2P4", "space_group": "P2_1/c", "share_of_atoms": 0.562, "formation_energy_eV_per_atom": -0.96, "structure_is_from": "the Materials Project"}, {"formula": "Sr3P4", "space_group": "Fdd2", "share_of_atoms": 0.438, "formation_energy_eV_per_atom": -1.16, "structure_is_from": "the Materials Project"}], "energy_above_that_mixture_meV_per_atom": 75}, "notes_on_the_results": {"notes": ["Through its 7 P, Sr1 shares faces with 6 Sr, edges with 2 Sr and 1 Ge, and corners with 8 Sr and 5 Ge. Through its 7 P, Sr2 shares faces with 4 Sr, edges with 4 Sr and 3 Ge, and corners with 10 Sr and 1 Ge. Through its 4 P, Ge shares edges with 7 Sr, and corners with 7 Sr.", "The formation energy is relative to fcc Sr (ferromagnetic in r²SCAN+rVV10, unlike the real metal; the moments lower that metal by about 8 meV per Sr atom), diamond Ge and black P (measured enthalpies usually start from red P or else from white P, which lies higher).", "No moments survive from a start with parallel spins.", "The band gap is indirect, from a point near k = (0.3, 0, 0) to Γ. At their nearest, the two edges' k-points lie 0.23 Å⁻¹ apart. The least direct gap lies at a point near k = (0.13, 0, 0). Here k is in the reciprocal axes of the conventional cell.", "At its size, the gap in r²SCAN+rVV10 is typically 20 to 40% too narrow, by our tests, and can be under half the real one."], "on_the_method": {"known_error": "On compounds with a large volume per atom in our tests, it missed measured formation enthalpies by 0.06 eV per atom and volumes by 1.7% on average. Its competing phases and elements may have used any of our builds. Put on one zero, their energies agreed within 0.13 meV per atom in nine of ten, but about one magnetic run in fifty ended in another state."}}, "run_times": {"relaxation_and_ground_state": ["The learned potential PET-MAD, first guess at the structure, which DFT may not use (32 atoms): 14 s on 4 vCPUs (AMD EPYC).", "r²SCAN+rVV10 single point, 2 runs (32 atoms): 13 s (54 k-points) and 17 s (3×3×3 k-mesh, spin-polarised) on 16 vCPUs (AMD EPYC).", "r²SCAN+rVV10 relaxation (32 atoms, 24 k-points, 8 steps): 27 s on 16 vCPUs (AMD EPYC).", "r²SCAN+rVV10 single point with band energies, 2 runs (32 atoms, 36 k-points): 19 s (bands at 18 k-points) and 31 s (bands at 56 k-points) on 16 vCPUs (AMD EPYC).", "Together these used 29 vCPU-minutes."]}}